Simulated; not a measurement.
{"formula": "Pd5Pt5Cu2", "space_group": "C2/m", "property": "plasma frequency and Fermi velocity", "method": {"name": "r²SCAN", "program": "The DFT code and BoltzTraP2 26.3.1", "known_error": "In our tests on 28 metals, its plasma frequencies missed the measured ones by 13% in the median and were mostly too high, most of all in the magnets Fe and FeSn, at 1.7 and 2.6 times the measured."}, "notes": ["BoltzTraP2 interpolated the bands from 15062 irreducible k-points. The sums over the Fermi surface are at 300 K, without spin–orbit coupling. The plasma frequency is Drude's, unscreened. All electrons are taken to have one mean free path λ, which isn't calculated. Correlations that make electrons heavier are left out."], "values": {"plasma_frequency_eV": 4.58, "rms_fermi_velocity_1e5_m_per_s": 3.13, "resistivity_times_mean_free_path_1e-16_ohm_m2": 9.15, "lowest_plasma_frequency_eV": 4.01, "highest_plasma_frequency_eV": 4.94, "resistivity_times_mean_free_path_along_best_axis_1e-16_ohm_m2": 7.85, "resistivity_times_mean_free_path_along_worst_axis_1e-16_ohm_m2": 11.3}, "structure": {"cell": {"a": 11.601, "b": 3.878, "c": 8.645, "beta": 116.18}, "sites": [["Pd", "2a", 0, 0, 0], ["Pd", "4i", 0.1637, 0, 0.4986], ["Pd", "4i", 0.2558, 0, 0.2525], ["Pt", "2d", 0, 0.5, 0.5], ["Pt", "4i", 0.3318, 0, 0.9985], ["Pt", "4i", 0.4217, 0, 0.7502], ["Cu", "4i", 0.0837, 0, 0.7514]], "relaxed_in": "r²SCAN", "starting_structure": "a calculated one from the Alexandria database"}, "ground_state": {"method": "r²SCAN", "program": "dft", "energy_above_hull_meV_per_atom": 16, "magnetic_order": "none"}, "notes_on_the_results": {"notes": ["The plasma frequency is 4.94 eV along b, 4.75 along [10−1] and 4.01 at 20° from [101], with a root mean square of 4.58. On their own k-mesh, these sums have 1.19 states per eV and atom at the Fermi level.", "The resistivity times λ is 7.85 × 10⁻¹⁶ Ω m² along b, 8.92 at 7° from [10−1] and 11.3 at 11° from [101], with a harmonic mean of 9.15."]}, "run_times": {"this_property": ["r²SCAN single point with band energies, 42 runs (12 atoms, 240 k-points): from 17 s (bands at 320 k-points) to 58 s (bands at 753 k-points) on 16 vCPUs, summing to 22 min.", "BoltzTraP2, band interpolation and Boltzmann transport, 4 runs (12 atoms, 13 bands): from 8 s (124 irreducible k-points) to 44 s (2,378 irreducible k-points) on 4 vCPUs (AMD EPYC), summing to 74 s.", "BoltzTraP2, band interpolation and Boltzmann transport, 2 runs (12 atoms, 13 bands): 2.0 min (6,860 irreducible k-points) and 11 min (15,062 irreducible k-points) on 32 vCPUs (AMD EPYC).", "Together these used 13 vCPU-hours."]}}